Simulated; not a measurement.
{"formula": "Rb3TbHo2O6", "space_group": "C2/m", "property": "Bader charges", "method": {"name": "r²SCAN, with Bader's analysis of the density", "program": "our DFT code", "known_error": "In our tests on ten compounds of lanthanides with 4f in the core, our DFT code's charge on the lanthanide was 0.03 to 0.08 e higher than VASP's, and no other element's differed by more."}, "notes": ["A Bader charge is not an oxidation state: in a salt it's usually smaller, and in an alloy it also counts how the atoms share the space.", "Our own script averages the atoms' charges, and gives any maximum of the density on a bond between two like atoms of a non-metal or metalloid to those atoms.", "The remaining notes are on the crystal's structure and ground state.", "Tb and Ho are calculated as trivalent, with their 4f electrons held in the core, so those moments and levels are left out. Their PAW files are pslibrary's, regenerated with an added f projector that was set by agreement with VASP.", "Tb's filled 4f level can really lie above the anions' bands, and narrow the gap greatly.", "The gap in r²SCAN is usually too narrow, unless a real 4f level lies inside it."], "structure": {"cell": {"a": 6.012, "b": 10.413, "c": 6.807, "beta": 107.12}, "sites": [["Rb", "2a", 0, 0, 0], ["Rb", "4g", 0, 0.3332, 0], ["Tb", "2d", 0, 0.5, 0.5], ["Ho", "4h", 0, 0.1667, 0.5], ["O", "4i", 0.222, 0, 0.6755], ["O", "8j", 0.2267, 0.3318, 0.6755]], "relaxed_in": "r²SCAN", "starting_structure": "a calculated one from the Alexandria database"}, "values": {"mean_charges_e": {"Rb": 0.81, "Tb": 2.12, "Ho": 2.13, "O": -1.46}, "mean_basin_volumes_Å3": {"Rb": 22.8, "Tb": 14.3, "Ho": 13.5, "O": 15.7}}, "ground_state": {"method": "r²SCAN", "program": "our DFT code", "energy_above_hull_meV_per_atom": 2, "magnetic_order_without_4f_moments": "none"}, "run_times": {"this_property": ["Our DFT code, r²SCAN single point with Bader charges (12 atoms, 180 k-points): 24 s on 4 vCPUs (Intel Xeon)."]}}